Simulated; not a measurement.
{"formula": "FeTe2", "space_group": "Pnnm", "property": "magnetic order and moments", "units": {"net spin moment": "μB per formula unit", "spin moment of Fe": "μB"}, "notes": ["An atom's calculated moment is the spin within a sphere whose radius is about 0.4 of its shortest bond. That isn't what is measured: in an ionic crystal it leaves out part of the ion's spin, a tenth in one test. So no difference from a measured moment is worked out.", "A ground state's magnetic order is among collinear orders.", "A ground state's net spin moment is of the spins alone.", "A ground state's spin moment of Fe is of the spin within an atomic sphere.", "A hybrid's magnetic order is among a few collinear orders from r²SCAN's search.", "The starting structure is a calculated one from the Materials Project, with 6 atoms in the primitive cell.", "The ground states with a U are in PBE+U (U = 3.5 eV on Fe).", "Each ground state has the lowest of a few collinear magnetic orders, which needn't be the real crystal's.", "A method without structure_from relaxed the crystal itself. Its time sums all of its runs on this crystal, with any search of magnetic orders. A method with structure_from starts from that ground state, whose runs its time leaves out, and so does one with relaxed_again_from, which then relaxes the crystal by its own method. Runs on elements and free atoms, which many crystals share, are mostly left out too. Machines differ, so like runs' times can differ severalfold. K-points are counted before symmetry."], "calculated": {"the local density approximation": [{"method": "LDA", "program": "our DFT code", "values": {"magnetic order": "none", "net spin moment": 0.0, "spin moment of Fe": 0.0}, "vCPU_hours": 0.31, "longest_run": "Our DFT code, LDA single point (12 atoms, 144 k-points, spin-polarised, light settings): 27 s on 4 vCPUs (Intel Xeon)"}], "GGAs": [{"method": "AM05", "program": "VASP 6.6.1", "values": {"magnetic order": "none", "net spin moment": 0.0, "spin moment of Fe": 0.0}}, {"method": "BLYP", "program": "our DFT code", "values": {"magnetic order": "none", "net spin moment": 0.0, "spin moment of Fe": 0.0}, "vCPU_hours": 0.28, "longest_run": "Our DFT code, BLYP single point (12 atoms, 112 k-points, spin-polarised, light settings): 32 s on 4 vCPUs (Intel Xeon)"}, {"method": "PBE", "program": "VASP 6.6.1", "values": {"magnetic order": "none", "net spin moment": 0.0, "spin moment of Fe": 0.0}}, {"method": "PBE", "program": "our DFT code", "values": {"magnetic order": "none", "net spin moment": 0.0, "spin moment of Fe": 0.0}, "vCPU_hours": 0.31, "longest_run": "Our DFT code, PBE single point (12 atoms, 5×5×5 k-mesh, spin-polarised, light settings): 31 s on 4 vCPUs (Intel Xeon)"}, {"method": "PBEsol", "program": "our DFT code", "values": {"magnetic order": "none", "net spin moment": 0.0, "spin moment of Fe": 0.0}, "vCPU_hours": 0.32, "longest_run": "Our DFT code, PBEsol single point (12 atoms, 147 k-points, spin-polarised, light settings): 32 s on 4 vCPUs (Intel Xeon)"}, {"method": "PBEsol", "program": "VASP 6.6.1", "values": {"magnetic order": "none", "net spin moment": 0.0, "spin moment of Fe": 0.0}}, {"method": "revPBE", "program": "our DFT code", "values": {"magnetic order": "none", "net spin moment": 0.0, "spin moment of Fe": 0.0}, "vCPU_hours": 0.28, "longest_run": "Our DFT code, revPBE single point (12 atoms, 5×5×5 k-mesh, spin-polarised, light settings): 41 s on 4 vCPUs (Intel Xeon)"}, {"method": "RPBE", "program": "our DFT code", "values": {"magnetic order": "none", "net spin moment": 0.0, "spin moment of Fe": 0.0}, "vCPU_hours": 0.31, "longest_run": "Our DFT code, RPBE single point (12 atoms, 120 k-points, spin-polarised, light settings): 58 s on 4 vCPUs (Intel Xeon)"}], "GGAs with dispersion forces": [{"method": "BEEF-vdW", "program": "VASP 6.6.1", "values": {"magnetic order": "none", "net spin moment": 0.0, "spin moment of Fe": 0.0}}, {"method": "optB86b-vdW", "program": "VASP 6.6.1", "values": {"magnetic order": "none", "net spin moment": 0.0, "spin moment of Fe": 0.0}}, {"method": "optB88-vdW", "program": "VASP 6.6.1", "values": {"magnetic order": "none", "net spin moment": 0.0, "spin moment of Fe": 0.0}}, {"method": "PBE+D3", "program": "our DFT code", "values": {"magnetic order": "none", "net spin moment": 0.0, "spin moment of Fe": 0.0}, "vCPU_hours": 0.31, "longest_run": "Our DFT code, PBE+D3 single point (12 atoms, 147 k-points, spin-polarised, light settings): 40 s on 4 vCPUs (Intel Xeon)"}, {"method": "rev-vdW-DF2", "program": "VASP 6.6.1", "values": {"magnetic order": "none", "net spin moment": 0.0, "spin moment of Fe": 0.0}}, {"method": "revPBE+D3", "program": "our DFT code", "values": {"magnetic order": "none", "net spin moment": 0.0, "spin moment of Fe": 0.0}, "vCPU_hours": 0.25, "longest_run": "Our DFT code, revPBE+D3 single point (12 atoms, 144 k-points, spin-polarised, light settings): 34 s on 4 vCPUs (Intel Xeon)"}, {"method": "rVV10", "program": "VASP 6.6.1", "values": {"magnetic order": "none", "net spin moment": 0.0, "spin moment of Fe": 0.0}}, {"method": "vdW-DF-cx", "program": "VASP 6.6.1", "values": {"magnetic order": "none", "net spin moment": 0.0, "spin moment of Fe": 0.0}}, {"method": "vdW-DF2", "program": "VASP 6.6.1", "values": {"magnetic order": "none", "net spin moment": 0.0, "spin moment of Fe": 0.0}}, {"method": "vdW-DF3-opt2", "program": "VASP 6.6.1", "values": {"magnetic order": "none", "net spin moment": 0.0, "spin moment of Fe": 0.0}}], "meta-GGAs": [{"method": "LAK", "program": "VASP 6.6.1", "qualified_as": {"net spin moment": "in its own antiferromagnetic order"}, "notes": ["The ground state's runs didn't search the filling of the open d or f shell, so a state of lower energy, perhaps with a gap, may have been missed."], "values": {"magnetic order": "antiferromagnetic", "net spin moment": 0.0, "spin moment of Fe": 3.39}}, {"method": "MS2", "program": "VASP 6.6.1", "values": {"magnetic order": "none", "net spin moment": 0.0, "spin moment of Fe": 0.0}}, {"method": "OFR2", "program": "VASP 6.6.1", "values": {"magnetic order": "none", "net spin moment": 0.0, "spin moment of Fe": 0.0}}, {"method": "revTPSS", "program": "VASP 6.6.1", "values": {"magnetic order": "none", "net spin moment": 0.0, "spin moment of Fe": 0.0}}, {"method": "r²SCAN", "program": "our DFT code", "values": {"magnetic order": "none", "net spin moment": 0.0, "spin moment of Fe": 0.0}, "vCPU_hours": 0.52, "longest_run": "Our DFT code, r²SCAN single point (12 atoms, 5×5×5 k-mesh, spin-polarised, light settings): 41 s on 4 vCPUs (Intel Xeon)"}, {"method": "r²SCAN", "program": "VASP 6.6.1", "values": {"magnetic order": "none", "net spin moment": 0.0, "spin moment of Fe": 0.0}}, {"method": "r²SCAN+D3", "program": "our DFT code", "values": {"magnetic order": "none", "net spin moment": 0.0, "spin moment of Fe": 0.0}, "vCPU_hours": 0.66, "longest_run": "Our DFT code, r²SCAN+D3 single point (12 atoms, 144 k-points, spin-polarised, light settings): 35 s on 16 vCPUs (Intel Xeon)"}, {"method": "r²SCAN+D4", "program": "our DFT code", "values": {"magnetic order": "none", "net spin moment": 0.0, "spin moment of Fe": 0.0}, "vCPU_hours": 0.72, "longest_run": "Our DFT code, r²SCAN+D4 relaxation (6 atoms, 280 k-points, spin-polarised, 6 steps): 50 s on 16 vCPUs (Intel Xeon)"}, {"method": "r²SCAN+rVV10", "program": "our DFT code", "values": {"magnetic order": "none", "net spin moment": 0.0, "spin moment of Fe": 0.0}, "vCPU_hours": 0.69, "longest_run": "Our DFT code, r²SCAN+rVV10 relaxation (6 atoms, 280 k-points, spin-polarised, 6 steps): 46 s on 16 vCPUs (Intel Xeon)"}, {"method": "r²SCAN-L", "program": "VASP 6.6.1", "values": {"magnetic order": "none", "net spin moment": 0.0, "spin moment of Fe": 0.0}}], "functionals with a Hubbard U": [{"method": "PBE+U", "program": "our DFT code", "qualified_as": {"net spin moment": "in its own antiferromagnetic order"}, "values": {"magnetic order": "antiferromagnetic", "net spin moment": 0.0, "spin moment of Fe": 3.4}, "vCPU_hours": 2.4, "longest_run": "Our DFT code, PBE+U single point (6 atoms, 72 k-points, spin-polarised): 93 s on 4 vCPUs (Intel Xeon)"}], "hybrid functionals": [{"method": "B3LYP", "program": "our DFT code", "values": {"magnetic order": "none", "net spin moment": 0.0, "spin moment of Fe": 0.0}, "vCPU_hours": 1.7, "longest_run": "Our DFT code, B3LYP single point (6 atoms, 90 k-points, spin-polarised): 1.8 min on 16 vCPUs (AMD EPYC)"}, {"method": "HSE06", "program": "our DFT code", "values": {"magnetic order": "none", "net spin moment": 0.0, "spin moment of Fe": 0.0}, "vCPU_hours": 1.7, "longest_run": "Our DFT code, HSE06 single point (6 atoms, 90 k-points, spin-polarised): 2.0 min on 16 vCPUs (AMD EPYC)"}, {"method": "HSE06+D3", "program": "our DFT code", "values": {"magnetic order": "none", "net spin moment": 0.0, "spin moment of Fe": 0.0}, "vCPU_hours": 1.7, "longest_run": "Our DFT code, HSE06+D3 single point (6 atoms, 90 k-points, spin-polarised): 85 s on 16 vCPUs (Intel Xeon)"}, {"method": "HSEsol", "program": "our DFT code", "values": {"magnetic order": "none", "net spin moment": 0.0, "spin moment of Fe": 0.0}, "vCPU_hours": 3.3, "longest_run": "Our DFT code, HSEsol relaxation (6 atoms, 90 k-points, 7 steps): 3.5 min on 16 vCPUs (Intel Xeon)"}, {"method": "PBE0", "program": "our DFT code", "values": {"magnetic order": "none", "net spin moment": 0.0, "spin moment of Fe": 0.0}, "vCPU_hours": 2.2, "longest_run": "Our DFT code, PBE0 single point (6 atoms, 90 k-points, spin-polarised): 2.9 min on 16 vCPUs (Intel Xeon)"}, {"method": "r²SCAN0", "program": "our DFT code", "qualified_as": {"magnetic order": "its energy against the other sort of order wasn't established"}, "values": {"magnetic order": "ferromagnetic", "net spin moment": 2.01, "spin moment of Fe": 2.58}, "vCPU_hours": 7.7, "longest_run": "Our DFT code, r²SCAN0 relaxation (6 atoms, 90 k-points, spin-polarised, 9 steps): 20 min on 16 vCPUs (AMD EPYC)"}, {"method": "r²SCANh", "program": "our DFT code", "values": {"magnetic order": "none", "net spin moment": 0.0, "spin moment of Fe": 0.0}, "vCPU_hours": 2.2, "longest_run": "Our DFT code, r²SCANh single point (6 atoms, 90 k-points, spin-polarised): 3.4 min on 16 vCPUs (Intel Xeon)"}]}, "without_a_value": [{"methods": ["SCAN in VASP"], "why": "Our set-up doesn't run it."}, {"methods": ["linear response for U and V", "linear response for U and V in r²SCAN"], "why": "It ran, and gave no value of this that we count."}]}